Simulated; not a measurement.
{"formula": "AgGaTe2", "space_group": "I-42d", "property": "relaxed structure and ground state", "method": {"name": "revPBE+D3", "program": "dft", "in_general": "The crystal is relaxed with density functional theory in a plane-wave PAW code, using revPBE+D3, with spin. That is revPBE, a GGA functional, with the D3(BJ) correction for dispersion forces. DFT starts from a learned potential's guess (PET-MAD or PET-OMat) where that lies near the starting structure, and from the starting structure too where the guess goes far. A few collinear magnetic orders are tried wherever a moment survives, and the relaxation keeps the starting symmetry unless such an order lowers it. All this is at 0 K, for perfectly ordered crystals, without zero-point energy, spin–orbit coupling or a Hubbard U.", "caveats": ["Spin–orbit coupling, which is left out, may narrow or close this gap. In our tests on 257 tellurides, pooled over methods from PBE and r²SCAN to hybrids and G₀W₀, it took 0.2 eV off the gap in the median, and up to 0.6."]}, "structure": {"cell": {"a": 6.302, "c": 11.979}, "sites": [["Ag", "4a", 0, 0, 0], ["Ga", "4b", 0, 0, 0.5], ["Te", "8d", 0.2662, 0.25, 0.125]], "relaxed_in": "revPBE+D3", "starting_structure": "a measured one from the Crystallography Open Database", "before_relaxation": {"space_group": "I-42d", "cell": {"a": 6.288, "c": 11.94}, "sites": [["Ag", "4a", 0, 0, 0], ["Ga", "4b", 0, 0, 0.5], ["Te", "8d", 0.26, 0.25, 0.125]]}}, "values": {"volume_Å3_per_atom": 29.73, "density_g_per_cm3": 6.04, "formation_energy_eV_per_atom": -0.146, "band_gap_eV": 0.47, "least_direct_gap_eV": 0.47, "magnetic_order": "none"}, "measured": ["Measured at an unlisted temperature: a = 6.288 Å and c = 11.940 Å (Hahn et al., Zeitschrift für anorganische und allgemeine Chemie, 1953; COD 1509354). The relaxed volume is 0.8% larger. In the measured cell, the relaxed fractional coordinates put every atom within 0.04 Å of its measured place."], "notes_on_the_results": {"notes": ["Relaxed AgGaTe₂: space group I-42d, 8 atoms in the primitive cell, 29.73 Å³ per atom, 6.04 g/cm³", "Neighbours: Ag has 4 Te at 2.75 Å [AgTe₄ tetrahedron, angles 107 to 114°]. Ga has 4 Te at 2.63 Å [GaTe₄ tetrahedron]. Te has 2 Ga at 2.63 Å and 2 Ag at 2.75 Å.", "Formation energy: −0.146 eV per atom, from fcc Ag (space group Fm-3m), α-Ga (space group Cmce) and trigonal Te (space group P3_121).", "Magnetism: no moments survive from a start with parallel spins.", "Band gap (revPBE+D3): 0.47 eV, direct, at Γ. Spin–orbit coupling, which is left out, may narrow or close this gap. In our tests on 257 tellurides, pooled over methods from PBE and r²SCAN to hybrids and G₀W₀, it took 0.2 eV off the gap in the median, and up to 0.6."]}, "run_times": {"this_calculation": ["revPBE+D3 single point, 3 runs (8 atoms): from 8 s (36 k-points, spin-polarised) to 9 s (6×6×6 k-mesh) on 4 vCPUs (AMD EPYC), summing to 25 s.", "revPBE+D3 relaxation (8 atoms, 75 k-points, 5 steps): 23 s on 4 vCPUs (AMD EPYC).", "revPBE+D3 single point with band energies, 2 runs (8 atoms, 5×5×5 k-mesh): 6 s (bands at 3 k-points) and 20 s (bands at 61 k-points) on 4 vCPUs (AMD EPYC).", "s-dftd3, D3 dispersion energies at several volumes (8 atoms): 1 s on 4 vCPUs (Intel Xeon).", "Together these used 5.0 vCPU-minutes."]}}